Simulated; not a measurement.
{"property": "hyperfine couplings of a paramagnetic defect, as ESR and ENDOR would see them", "host": "4H-SiC", "formula": "SiC", "defect": "Cl on a site of C next to vanadium (V, which isn't a vacancy) on a site of Si", "symbol": "Cl_C–V_Si", "charge": 3, "spin_S": "1/2", "lies_on": "the quasi-cubic site of C and the quasi-cubic site of Si", "method": "Every coupling is calculated by DFT, and not measured, in the plane-wave PAW program VASP 6.6.1 (a patched build), with the tensors as in Szász, Hornos, Marsman and Gali (Phys. Rev. B 88, 075202). Each is under its method's name: the screened hybrid HSE06; DD-PBE0, an unscreened hybrid with a share of 1/ε∞ = 0.151 of exact exchange (with ε∞ from r²SCAN in our DFT code); the meta-GGA r²SCAN; or the GGA PBEsol. With less exact exchange a trapped carrier tends to spread further. The cell has 160 sites, on r²SCAN's lattice from our DFT code, with the Γ point alone, a cutoff of 400 eV and the PAW files C, Cl_GW, Si_GW and V_pv. The starting structure and the spin came from an earlier search over sites, shapes and spins, in r²SCAN and HSE06 in our DFT code. HSE06 relaxed it at that spin, aiming at forces under 0.05 eV/Å. Each method was then made self-consistent at that one structure and spin, from HSE06's orbitals. To show the one k-point's error, which is probably smaller in the hybrids, PBEsol was also run on a 2×2×2 Monkhorst–Pack mesh. The contact term includes VASP's perturbative term for the core's polarisation at C and V, which VASP finds with a GGA's potential in every method. It leaves out the frozen core's polarisation at Cl and Si. The calculation is scalar-relativistic, with no spin–orbit coupling, and so has no g shift and no orbital term. It has no vibrations either. Nuclear spins, moments and abundances are from EasySpin's table, after Stone (IAEA INDC(NDS)-0658 and 0650). For V the quadrupole moment is from Stone's later table (INDC(NDS)-0833).", "lab_check": "For transition-metal guests' own nuclei, the method missed its check against 28 measured couplings: HSE06's median error in a coupling's size was 39%, with 8 within 30%. DD-PBE0's was 39%, r²SCAN's 51% and PBEsol's 48%. Even the 16 d³ and d⁵ ions of V to Fe, which have little orbital moment, were all too small in size in HSE06, by 30 to 57%. The 5 d⁷ and d⁸ ions of Co, Ni and Cu, whose orbital term is left out, were all too large, by 15 to 216%. For nuclei other than transition-metal guests' own, the method passed its check against 73 measured couplings of 45 centres: HSE06's median error in a coupling's size was 7%, with 65 within 30%. DD-PBE0's was 7%, r²SCAN's 10% and PBEsol's 19%. HSE06's median error in 16 measured quadrupole couplings' sizes was 8%, and 58 of 71 centres had the point group of their source's model. Signs weren't checked, and many of the measured values were read from abstracts or from others' tables. Another 8 measured centres have no finished calculation.", "known_error": "In tests in HSE06 on a few centres, the largest coupling of the atom with the most spin changed by up to 7% in a cell twice as large (5 centres, in SiC, AlN, Si₃N₄ and HfO₂), by up to 3% with a higher cutoff and finer grids (9 centres), and by under 1% when relaxed further (10). In the first two of those tests, weaker couplings changed by up to 11% and 6%. All of those were at the Γ point. For five more centres in smaller cells of InGaZnO₄, In₂O₃ and ZnO, three of them at a mean-value point, the higher cutoff and finer grids changed none by over 4%. In narrower gaps the spin reaches further, and the errors are larger: for Se⁺ in Si, in PBEsol, 512 sites on a mesh changed the nearest Si's coupling by about 20%, and a weaker one by over a factor of two. Each PAW file was tested on a few small radicals or free ions, against all-electron X2C in PySCF in the same functional, with the coupling's operator by our own code. Each isotope below has VASP's error in a for the worst test with s-like spin, and for the worst with pure p or d spin, whose a comes from polarisation alone, where there was such a test. Those errors are percentages of the all-electron HSE06 value, and a positive one lies on the side away from zero. With p or d spin, much of r²SCAN's and PBEsol's difference from HSE06 in a is this error in the core's treatment, so b and the atoms' spins compare the functionals more fairly. The field gradients weren't tested in that way. Quadrupole couplings of B, Zn, Ga, Ge and In may be somewhat off. Searching 61 defects again, with three times the random moves, found a lower state at 7 of their 183 stable charges (4%).", "definitions": "Couplings are for H = S·A·I, with the state's whole spin S, and include the sign of the isotope's magnetic moment. The isotropic part a is the contact term. The axial part b is half of the dipolar principal value of largest size, so an axial tensor has a + 2b along its axis and a − b across it. At g = 2, 28.0 MHz splits a line by 1 mT. Vzz is the electric field gradient's principal value of largest size, and η is |Vxx − Vyy|/|Vzz|. In the methods other than HSE06, b and Vzz are from the principal values whose axes lie nearest to HSE06's. An atom's spin is the net spin, in electrons, of all the space that is nearer to it than to any other atom, so a vacancy's is shared among its neighbours. The parts by angular momentum are those within its PAW sphere, which misses much of a diffuse orbital and can take in some of a neighbour's. Places are in Å from the defect's middle. They and the axes are in the Cartesian frame of the primitive cell below. A small v is a vacancy.", "notes": ["Spin lies in the d shell of V. Except in high-spin d⁵ and octahedral d³, the missing orbital term can change its couplings by up to a factor of three, or even their sign."], "structure_in_HSE06": {"in_words": "One V lies 0.78 Å from a 4-fold site of Si, with 4 C at 1.88 to 2.22 Å, 1 Cl at 2.47 Å and 3 Si at 2.57 to 2.62 Å. One Cl lies on a 4-fold site of C, with 3 Si at 2.30 to 2.31 Å and 1 V at 2.47 Å. Those two atoms are 2.47 Å apart.", "atoms_as_element_x_y_z_spin": ["V 0.00 -0.02 -1.23 0.97", "Cl 0.00 0.02 1.23 0.00", "C 0.00 -1.91 -1.11 -0.05", "C -1.66 0.99 -1.13 0.01", "C 1.67 1.00 -1.13 0.01", "C 0.00 0.04 -3.45 0.02", "Si 1.83 -1.02 2.16 0.00", "Si -1.83 -1.02 2.16 0.00", "Si 0.00 2.14 2.16 0.00", "Si 0.00 -1.86 -3.03 0.00", "Si -1.64 0.98 -3.01 0.01", "Si 1.64 0.98 -3.00 0.01"]}, "spin_on_all_atoms_by_element": {"HSE06": {"C": -0.01, "Cl": 0.0, "Si": 0.03, "V": 0.97}, "DD-PBE0": {"C": 0.03, "Cl": 0.01, "Si": 0.04, "V": 0.92}, "r²SCAN": {"C": 0.02, "Cl": 0.01, "Si": 0.05, "V": 0.92}, "PBEsol": {"C": 0.09, "Cl": 0.01, "Si": 0.08, "V": 0.82}, "PBEsol on the mesh": {"C": 0.08, "Cl": 0.01, "Si": 0.08, "V": 0.83}}, "isotopes": {"⁵¹V": {"I": "7/2", "γ/2π_MHz/T": 11.213, "Q_barn": -0.052, "natural_abundance_percent": 99.75, "tests_on_radicals": {"with pure d spin": {"all_electron_a_in_HSE06_MHz": -278, "VASP's_error_percent": {"HSE06": 1, "PBEsol": 5}}}}, "³⁵Cl": {"I": "3/2", "γ/2π_MHz/T": 4.177, "Q_barn": -0.0817, "natural_abundance_percent": 75.78, "tests_on_radicals": {"with s-like spin": {"all_electron_a_in_HSE06_MHz": 75.1, "VASP's_error_percent": {"HSE06": 2, "r²SCAN": -10, "PBEsol": 9}}, "with pure p spin": {"all_electron_a_in_HSE06_MHz": -17.0, "VASP's_error_percent": {"HSE06": -28, "r²SCAN": 82, "PBEsol": -97}}, "VASP's_error_in_b_in_HSE06_percent": 0}}, "²⁹Si": {"I": "1/2", "γ/2π_MHz/T": -8.465, "natural_abundance_percent": 4.6832, "tests_on_radicals": {"with s-like spin": {"all_electron_a_in_HSE06_MHz": -416, "VASP's_error_percent": {"HSE06": 1, "r²SCAN": -5, "PBEsol": 2}}, "with pure p spin": {"all_electron_a_in_HSE06_MHz": -145, "VASP's_error_percent": {"HSE06": 3, "r²SCAN": -15, "PBEsol": 8}}, "VASP's_error_in_b_in_HSE06_percent": -1}}, "¹³C": {"I": "1/2", "γ/2π_MHz/T": 10.708, "natural_abundance_percent": 1.07, "tests_on_radicals": {"with s-like spin": {"all_electron_a_in_HSE06_MHz": 288, "VASP's_error_percent": {"HSE06": 1, "r²SCAN": 9, "PBEsol": 5}}, "with pure p spin": {"all_electron_a_in_HSE06_MHz": 83.2, "VASP's_error_percent": {"HSE06": 5, "r²SCAN": 40, "PBEsol": 19}}, "VASP's_error_in_b_in_HSE06_percent": 3}}}, "about_the_shells": "No symmetry was imposed on the runs. The approximate point group has those of the crystal's operations that keep the nearby atoms within 0.07 Å (0.2 Å in a flexible network, if its bonds match), and the main spins and their couplings within 15%, in HSE06 or on a mesh if one was run. Spins and tensors are averaged over it, since the supercell and its k-point often have less symmetry than the defect. Where they split like nuclei by more than that, the group found is too low. A shell is the nuclei of one element that lie about as far from the defect's middle and whose principal values match within about 5% of the largest, by symmetry or by chance. Its values are their mean, and its place, neighbours and axis are those of one of them. Only the defect's own atoms, those with the most spin and the most strongly coupled are given, and none that lies nearly as close to the defect's image in the next cell. The values are for one frozen structure, whose spin can be gathered on fewer atoms than ESR finds. A real centre that hops or tunnels between like distortions shows their average, and one on another of the host's sites may differ.", "approximate_point_group": "Cs", "shells": [{"nucleus": "⁵¹V", "count": 1, "role": "the defect's own and the one with the most spin in HSE06", "place_Å": "0.00 -0.02 -1.23", "neighbours": "4 C at 1.88 to 2.22 Å, 1 Cl at 2.47 Å and 3 Si at 2.57 to 2.62 Å", "spin_on_each_atom": {"HSE06": 0.973, "DD-PBE0": 0.924, "r²SCAN": 0.922, "PBEsol": 0.823, "PBEsol on the mesh": 0.829}, "spin_in_its_sphere_in_HSE06": {"s": 0.007, "d": 0.946}, "isotropic_a_MHz": {"HSE06": -122, "DD-PBE0": -111, "PBEsol": -97.4, "PBEsol on the mesh": -99.3}, "core's_part_of_a_in_HSE06_MHz": -237, "axial_b_MHz": {"HSE06": -90.5, "DD-PBE0": -86.2, "r²SCAN": -78.2, "PBEsol": -75.2, "PBEsol on the mesh": -75.5}, "principal_values_in_HSE06_MHz": [-303, -31.5, -31.0], "axis_of_b_in_HSE06": "0.00 0.98 0.18", "quadrupole_coupling_eQVzz/h_MHz": {"HSE06": -10.2, "DD-PBE0": -10.4, "r²SCAN": -10.3, "PBEsol": -10.8, "PBEsol on the mesh": -10.6}, "η_in_HSE06": 0.8}, {"nucleus": "³⁵Cl", "count": 1, "role": "the defect's own", "place_Å": "0.00 0.02 1.23", "from_the_nearest_atom_with_the_most_spin_Å": 2.47, "neighbours": "3 Si at 2.30 to 2.31 Å and 1 V at 2.47 Å", "spin_on_each_atom": {"HSE06": 0.004, "DD-PBE0": 0.006, "r²SCAN": 0.007, "PBEsol": 0.011, "PBEsol on the mesh": 0.011}, "spin_in_its_sphere_in_HSE06": {"s": -0.001, "p": -0.004, "d": 0.002}, "isotropic_a_MHz": {"HSE06": -4.56, "DD-PBE0": -4.0, "r²SCAN": -2.64, "PBEsol": -3.73, "PBEsol on the mesh": -3.97}, "axial_b_MHz": {"HSE06": -0.62, "DD-PBE0": -0.55, "r²SCAN": -0.33, "PBEsol": -0.51, "PBEsol on the mesh": -0.54}, "principal_values_in_HSE06_MHz": [-5.8, -4.44, -3.45], "quadrupole_coupling_eQVzz/h_MHz": {"PBEsol": 2.5, "PBEsol on the mesh": 3.37}, "η_in_HSE06": 0.38}, {"nucleus": "²⁹Si", "count": 2, "place_Å": "-1.64 0.98 -3.01", "from_the_nearest_atom_with_the_most_spin_Å": 2.62, "neighbours": "4 C at 1.85 to 1.94 Å and 1 V at 2.62 Å", "spin_on_each_atom": {"HSE06": 0.012, "DD-PBE0": 0.014, "r²SCAN": 0.014, "PBEsol": 0.019, "PBEsol on the mesh": 0.019}, "spin_in_its_sphere_in_HSE06": {"s": 0.003, "d": 0.005}, "isotropic_a_MHz": {"HSE06": -25.6, "DD-PBE0": -27.0, "r²SCAN": -25.3, "PBEsol": -31.0, "PBEsol on the mesh": -29.2}, "axial_b_MHz": {"HSE06": -1.03, "DD-PBE0": -1.04, "r²SCAN": -1.14, "PBEsol": -1.05, "PBEsol on the mesh": -1.01}, "principal_values_in_HSE06_MHz": [-27.7, -25.1, -24.1], "axis_of_b_in_HSE06": "0.02 0.14 0.99"}, {"nucleus": "¹³C", "count": 1, "place_Å": "0.00 -1.91 -1.11", "from_the_nearest_atom_with_the_most_spin_Å": 1.88, "neighbours": "3 Si at 1.87 to 1.92 Å and 1 V at 1.88 Å", "spin_on_each_atom": {"HSE06": -0.051, "DD-PBE0": -0.041, "r²SCAN": -0.047, "PBEsol": -0.026, "PBEsol on the mesh": -0.026}, "spin_in_its_sphere_in_HSE06": {"s": -0.004, "p": -0.035}, "isotropic_a_MHz": {"HSE06": -18.1, "DD-PBE0": -14.8, "r²SCAN": -18.6, "PBEsol": -11.5, "PBEsol on the mesh": -11.6}, "core's_part_of_a_in_HSE06_MHz": 7.01, "axial_b_MHz": {"HSE06": -2.33, "DD-PBE0": -1.86, "r²SCAN": -1.95, "PBEsol": -1.43, "PBEsol on the mesh": -1.47}, "principal_values_in_HSE06_MHz": [-22.7, -16.0, -15.5], "axis_of_b_in_HSE06": "0.00 0.73 0.68"}, {"nucleus": "¹³C", "count": 2, "place_Å": "-1.66 0.99 -1.13", "from_the_nearest_atom_with_the_most_spin_Å": 1.95, "neighbours": "3 Si at 1.86 to 1.87 Å and 1 V at 1.95 Å", "spin_on_each_atom": {"HSE06": 0.008, "DD-PBE0": 0.015, "r²SCAN": 0.016, "PBEsol": 0.026, "PBEsol on the mesh": 0.025}, "spin_in_its_sphere_in_HSE06": {"s": -0.002, "p": -0.003}, "isotropic_a_MHz": {"HSE06": -13.4, "DD-PBE0": -11.7, "r²SCAN": -9.11, "PBEsol": -9.76, "PBEsol on the mesh": -10.0}, "core's_part_of_a_in_HSE06_MHz": 0.23, "axial_b_MHz": {"HSE06": 3.36, "DD-PBE0": 3.38, "r²SCAN": 3.41, "PBEsol": 3.56, "PBEsol on the mesh": 3.49}, "principal_values_in_HSE06_MHz": [-17.4, -16.1, -6.68], "axis_of_b_in_HSE06": "0.03 -0.14 0.99"}, {"nucleus": "²⁹Si", "count": 2, "place_Å": "-3.12 0.03 -0.48", "from_the_nearest_atom_with_the_most_spin_Å": 3.21, "neighbours": "4 C at 1.87 to 1.90 Å", "spin_on_each_atom": {"HSE06": 0.002, "DD-PBE0": 0.003, "r²SCAN": 0.003, "PBEsol": 0.004, "PBEsol on the mesh": 0.004}, "spin_in_its_sphere_in_HSE06": {"s": 0.001, "p": 0.001}, "isotropic_a_MHz": {"HSE06": -8.53, "DD-PBE0": -8.24, "r²SCAN": -9.03, "PBEsol": -7.85, "PBEsol on the mesh": -8.05}, "axial_b_MHz": {"HSE06": -0.64, "DD-PBE0": -0.6, "r²SCAN": -0.58, "PBEsol": -0.52, "PBEsol on the mesh": -0.53}, "principal_values_in_HSE06_MHz": [-9.81, -8.12, -7.66], "axis_of_b_in_HSE06": "0.93 0.37 -0.06"}, {"nucleus": "¹³C", "count": 1, "place_Å": "0.00 0.04 -3.45", "from_the_nearest_atom_with_the_most_spin_Å": 2.22, "neighbours": "4 Si at 1.94 to 2.01 Å and 1 V at 2.22 Å", "spin_on_each_atom": {"HSE06": 0.017, "DD-PBE0": 0.02, "r²SCAN": 0.021, "PBEsol": 0.025, "PBEsol on the mesh": 0.025}, "spin_in_its_sphere_in_HSE06": {"s": -0.001, "p": 0.006}, "isotropic_a_MHz": {"HSE06": -4.92, "DD-PBE0": -4.65, "r²SCAN": -1.18, "PBEsol": -4.91, "PBEsol on the mesh": -4.93}, "core's_part_of_a_in_HSE06_MHz": -1.53, "axial_b_MHz": {"HSE06": 2.48, "DD-PBE0": 2.59, "r²SCAN": 2.63, "PBEsol": 2.76, "PBEsol on the mesh": 2.71}, "principal_values_in_HSE06_MHz": [-9.46, -5.35, 0.04]}, {"nucleus": "¹³C", "count": 2, "place_Å": "-1.54 2.72 -3.63", "from_the_nearest_atom_with_the_most_spin_Å": 3.96, "neighbours": "4 Si at 1.85 to 1.89 Å", "spin_on_each_atom": {"HSE06": 0.009, "DD-PBE0": 0.009, "r²SCAN": 0.01, "PBEsol": 0.012, "PBEsol on the mesh": 0.011}, "spin_in_its_sphere_in_HSE06": {"s": 0.001, "p": 0.004}, "isotropic_a_MHz": {"HSE06": 7.13, "DD-PBE0": 8.03, "r²SCAN": 9.62, "PBEsol": 10.9, "PBEsol on the mesh": 10.4}, "core's_part_of_a_in_HSE06_MHz": -0.78, "axial_b_MHz": {"HSE06": 1.08, "DD-PBE0": 1.15, "r²SCAN": 1.18, "PBEsol": 1.28, "PBEsol on the mesh": 1.28}, "principal_values_in_HSE06_MHz": [9.28, 6.13, 5.98], "axis_of_b_in_HSE06": "-0.09 0.83 -0.54"}], "agreement_between_methods": {"about": "Each is against HSE06. The overlap is 1 − Σ|s − s′|/Σ(|s| + |s′|) over all atoms, and is 1 where their spins are the same. The counts and the mean are over the shells above that have a principal value of 5 MHz or more in HSE06, and the mean is of the changes' sizes, in the principal value whose axis lies nearest to that of HSE06's largest.", "DD-PBE0": {"overlap_of_the_atoms'_spins": 0.96, "shells_with_the_same_sign_of_a": "8 of 8", "same_strongest_shell": true, "mean_change_in_the_largest_principal_value_percent": 9}, "r²SCAN": {"overlap_of_the_atoms'_spins": 0.95, "shells_with_the_same_sign_of_a": "8 of 8", "same_strongest_shell": true, "mean_change_in_the_largest_principal_value_percent": 20}, "PBEsol": {"overlap_of_the_atoms'_spins": 0.87, "shells_with_the_same_sign_of_a": "8 of 8", "same_strongest_shell": true, "mean_change_in_the_largest_principal_value_percent": 21}}, "host_crystal": {"space_group": "P6_3mc", "primitive_cell_Å": ["3.0779 0.0000 0.0000", "-1.5390 2.6655 0.0000", "0.0000 0.0000 10.0772"], "supercell_matrix": [[0, 4, 0], [2, -1, -1], [-5, -2, 0]], "nearest_image_Å": 12.3}, "run_times": ["a rough start in PBEsol or PBEsol+U, an HSE06 relaxation, and the couplings in HSE06 and then in the three other methods, and in PBEsol on a mesh, in VASP (160 atoms): 5,955 s on 16 vCPUs (Intel Xeon)."]}